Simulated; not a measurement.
{"formula": "Rb2KMn2F7", "space_group": "I4/mmm", "property": "effective masses", "method": {"name": "r²SCAN+U without spin–orbit coupling or phonons, as the bare bands' conductivity masses, averaged over each edge's carriers at 300 K", "program": "The DFT code and BoltzTraP2 26.3.1"}, "notes": ["A carrier's mass is the harmonic mean over directions.", "The distance to the next band is the least at one k-point, among the states within 0.1 eV of the edge.", "The masses are averaged over magnetic domains.", "The moments are held in their order, which a real crystal may have lost at 300 K. Another order, even of nearly the same energy, can halve or double a heavy mass.", "Values are capped at 50 mₑ. A heavier mass is only rough, and the interpolation's noise can make it far too light.", "These masses can depend strongly on the U, and with the same U two codes differed by a quarter in one of our tests. Real carriers in such a crystal may hop as small polarons, which are left out.", "The remaining notes are on the crystal's structure and ground state.", "In our tests on five chlorides and bromides, the gap in r²SCAN with a U was up to 1.5 eV too narrow. We have tested no fluoride, whose gap may be several eV too narrow.", "r²SCAN+U can choose the wrong magnetic order, or give one to a crystal that really has none."], "caution": "Some of these results are doubtful; see the notes after them.", "structure": {"cell": {"a": 4.219, "c": 22.184}, "sites": [["Rb", "4e", 0, 0, 0.1846], ["K", "2a", 0, 0, 0], ["Mn", "4e", 0, 0, 0.4052], ["F", "2b", 0, 0, 0.5], ["F", "4e", 0, 0, 0.3102], ["F", "8g", 0, 0.5, 0.0924]], "relaxed_in": "r²SCAN+U (U = 1.7 eV on Mn)", "starting_structure": "a calculated one from the Alexandria database"}, "values": {"electron_mass_mₑ": 0.52, "electron_masses_by_direction_mₑ": {"in the ab plane": 0.5, "along c": 0.55}, "electron_density_of_states_mass_mₑ": 0.51, "effective_density_of_conduction_states_at_300_K_per_cm3": 9.3e+18, "distance_to_the_next_conduction_band_of_its_spin_eV": 1.37, "hole_mass_mₑ": 41, "hole_masses_by_direction_mₑ": {"in the ab plane": 28, "along c": "over 50"}, "hole_density_of_states_mass_mₑ": 29, "effective_density_of_valence_states_at_300_K_per_cm3": 3.8e+21, "distance_to_the_next_valence_band_of_its_spin_eV": 0.0}, "ground_state": {"method": "r²SCAN+U", "program": "dft", "energy_above_hull_meV_per_atom": 6, "magnetic_order": "antiferromagnetic"}, "notes_on_the_results": {"notes": ["Holes: 28.0 mₑ in the ab plane and 600 along c, with a harmonic mean of 41.0. Their density-of-states mass, with all bands and valleys, is 28.5 mₑ. At the edge's own wavevector, the next band of its spin lies 0.05 eV lower. Among the states within 0.1 eV of the edge, that vertical distance falls to zero.", "The magnetic cell is twice as large as the crystal's primitive cell. That folds the bands, so the next band can be the same one, brought from another wavevector."], "on_the_method": {"known_error": "We have no test on magnets or on bands as narrow as its holes', whose masses depend strongly on the functional and the U, and whose real carriers often hop as small polarons."}}, "run_times": {"this_property": ["r²SCAN+U single point with band energies, 6 runs (24 atoms, 100 k-points, spin-polarised): from 15 s (bands at 1 k-point) to 2.2 min (bands at 320 k-points) on 16 vCPUs, summing to 6.8 min.", "BoltzTraP2, band interpolation and Boltzmann transport (24 atoms, 10 bands, 277 irreducible k-points): 8 s on 4 vCPUs (Intel Xeon).", "Together these used 1.8 vCPU-hours."]}}